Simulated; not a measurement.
{"formula": "Ru2NbGa", "space_group": "P4/mmm", "property": "relaxed structure and formation energy", "method": {"name": "r²SCAN", "program": "dft", "known_error": "On alloys and other crystals with few anions or none in our tests, it missed measured formation enthalpies by 0.05 eV per atom and volumes by 1.5% on average. Its competing phases and elements may have used any of our builds. Put on one zero, their energies agreed within 0.13 meV per atom in nine of ten, but about one magnetic run in fifty ended in another state."}, "notes": ["A learned potential took the relaxation's first steps, and DFT finished it. No distortion of lower symmetry was looked for, except any that an order of spins or orbitals brings, so the crystal may be unstable against one.", "The hull is built from a list of measured and predicted phases of these elements, in the same method. Most of those were relaxed by a learned potential and then loosely by DFT, which in a few left the potential's cell as it was.", "In our tests the cohesive energies of 22 transition metals missed by 0.4 eV per atom on average, and a compound carries its elements' errors in proportion.", "The states at the Fermi level are averaged over about 0.1 eV.", "The formation energy is relative to hcp Ru, bcc Nb and α-Ga."], "values": {"formation_energy_eV_per_atom": -0.479, "energy_above_hull_meV_per_atom": 108, "cohesive_energy_eV_per_atom": 5.94, "band_gap_eV": 0.0, "states_at_fermi_level_per_eV_per_atom": 0.37, "unenhanced_sommerfeld_coefficient_mJ_per_K2_per_mol_of_atoms": 0.88, "density_g_per_cm3": 10.33, "volume_Å3_per_atom": 14.67, "magnetic_order": "none", "dimensions_of_bonding": 3, "is_polar": false, "nearest_neighbours_Å": {"Ru–Ga": 2.65, "Ru–Nb": 2.69}, "neighbours": {"Ru": "4 Ga at 2.65 Å, 4 Nb at 2.69 Å and 6 Ru (1 at 2.94, 1 at 3.07 and 4 at 3.12 Å)", "Nb": "8 Ru at 2.69 Å, 2 Ga at 3.01 Å and 4 Nb at 3.12 Å", "Ga": "8 Ru at 2.65 Å, 2 Nb at 3.01 Å and 4 Ga at 3.12 Å"}, "lowest_mixture_of_other_formulas": [{"formula": "NbRu6Ga5", "space_group": "Cmmm", "share_of_atoms": 0.6, "formation_energy_eV_per_atom": -0.436, "structure_is_from": "Alexandria"}, {"formula": "NbRu", "space_group": "Immm", "share_of_atoms": 0.4, "formation_energy_eV_per_atom": -0.309, "structure_is_by_analogy": true}], "energy_above_that_mixture_meV_per_atom": -94}, "structure": {"cell": {"a": 3.123, "c": 6.017}, "sites": [["Ru", "2g", 0, 0, 0.2554], ["Nb", "1c", 0.5, 0.5, 0], ["Ga", "1d", 0.5, 0.5, 0.5]], "relaxed_in": "r²SCAN", "before_relaxation": {"source": "a calculated one from the Open Quantum Materials Database", "space_group": "P4/mmm", "cell": {"a": 3.144, "c": 6.065}, "sites": [["Ru", "2g", 0, 0, 0.256], ["Nb", "1c", 0.5, 0.5, 0], ["Ga", "1d", 0.5, 0.5, 0.5]]}}, "notes_on_the_results": {"notes": ["The crystal lies 108 meV per atom above another structure of this formula, one from the Materials Project in space group Fm-3m. That structure has a formation energy of −0.587 eV per atom and 14.6 Å³ per atom, and is listed with 4 atoms in its primitive cell. On its own mesh of k-points, that structure's gap is zero in r²SCAN.", "No lower state came from starting with parallel spins."]}, "run_times": {"relaxation_and_ground_state": ["The learned potential PET-MAD, first guess at the structure, which DFT may not use (4 atoms): 13 s on 4 vCPUs (Intel Xeon).", "r²SCAN single point, 4 runs (4 atoms): from 3 s (512 k-points, light settings) to 4 s (512 k-points, spin-polarised, light settings) on 4 vCPUs (AMD EPYC), summing to 15 s.", "r²SCAN relaxation (4 atoms, 600 k-points, 5 steps): 7 s on 4 vCPUs (AMD EPYC).", "r²SCAN relaxation (4 atoms, 3,584 k-points, 6 steps): 12 s on 16 vCPUs (AMD EPYC).", "r²SCAN single point with band energies (4 atoms, 810 k-points, bands at 325 k-points): 9 s on 4 vCPUs (AMD EPYC).", "Together these used 6.1 vCPU-minutes."]}}